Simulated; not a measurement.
{"formula": "LiSr3BiO6", "space_group": "C2/c", "property": "electric field gradients and quadrupole couplings", "method": {"name": "r²SCAN", "program": "dft", "known_error": "In our tests on 74 crystals, 83 quadrupole couplings of various elements lay typically 10% from the measured ones, and within 25% four times in five, though small ones can be far off."}, "notes": ["The gradients are for atoms at rest. Vzz is the tensor's principal value of largest size. A coupling is the size of eQVzz/h, for the isotope's tabulated quadrupole moment Q (Stone, IAEA, INDC(NDS)-0833, 2021, and for Bi arXiv:2503.19488). A site's number counts its element's sites in the structure's order. The gradients are calculated with harder PAW data than usual, which can change the gradients at elements other than Bi by about a tenth.", "Spin–orbit coupling is left out, which can move the gradients at and beside Bi. In our tests it moved some heavy elements' by next to nothing, and Bi's in Bi₂Se₃ by over half.", "The remaining notes are on the crystal's structure and ground state.", "The gap in r²SCAN is typically 20 to 30% too narrow, by our tests."], "structure": {"cell": {"a": 9.538, "b": 9.969, "c": 6.882, "beta": 93.45}, "sites": [["Li", "4e", 0, 0.7302, 0.25], ["Sr", "4e", 0, 0.0993, 0.25], ["Sr", "8f", 0.1768, 0.4245, 0.3969], ["Bi", "4c", 0.25, 0.25, 0], ["O", "8f", 0.0623, 0.3537, 0.0424], ["O", "8f", 0.1337, 0.0768, 0.9252], ["O", "8f", 0.2326, 0.3118, 0.7083]], "relaxed_in": "r²SCAN", "starting_structure": "a calculated one from the Materials Project"}, "values": {"sites": {"Li": {"Vzz_1e21_V_per_m2": 0.108, "asymmetry": 0.53, "isotope": "7Li", "quadrupole_coupling_size_MHz": 0.105, "highest_NQR_line_MHz": 0.055}, "Sr1": {"Vzz_1e21_V_per_m2": -3.12, "asymmetry": 0.06, "isotope": "87Sr", "quadrupole_coupling_size_MHz": 23.0, "highest_NQR_line_MHz": 3.84}, "Sr2": {"Vzz_1e21_V_per_m2": -3.62, "asymmetry": 0.42, "isotope": "87Sr", "quadrupole_coupling_size_MHz": 26.7, "highest_NQR_line_MHz": 4.38}, "Bi": {"Vzz_1e21_V_per_m2": 1.83, "asymmetry": 0.61, "Vzz_axis": "at 66° to its shortest bond (to O)", "isotope": "209Bi", "quadrupole_coupling_size_MHz": 18.7, "highest_NQR_line_MHz": 3.02}, "O1": {"Vzz_1e21_V_per_m2": 7.65, "asymmetry": 0.07, "isotope": "17O", "quadrupole_coupling_size_MHz": 4.74, "highest_NQR_line_MHz": 1.42}, "O2": {"Vzz_1e21_V_per_m2": 8.09, "asymmetry": 0.08, "isotope": "17O", "quadrupole_coupling_size_MHz": 5.01, "highest_NQR_line_MHz": 1.5}, "O3": {"Vzz_1e21_V_per_m2": 7.89, "asymmetry": 0.14, "isotope": "17O", "quadrupole_coupling_size_MHz": 4.88, "highest_NQR_line_MHz": 1.46}}}, "ground_state": {"method": "r²SCAN", "program": "dft", "energy_above_hull_meV_per_atom": 0, "magnetic_order": "none"}, "notes_on_the_results": {"notes": ["By Löwdin's projections, Bi's p orbital along the axis of Vzz holds 0.59 electrons, and the two across it 0.60 each on average. These counts move charge from anions to cations, so they compare only between sites with like neighbours, and to about 0.03 electron. In our tests an imbalance of under 0.2 electron followed the gradient poorly.", "The remaining notes are on the crystal's structure and ground state.", "The crystal's relaxation began in space group Cc with 22 atoms in the primitive cell, and ended within 0.03 Å of the higher symmetry of space group C2/c."]}, "run_times": {"this_property": ["r²SCAN single point with electric field gradients (22 atoms, 128 k-points, 800 eV cutoff): 48 s on 16 vCPUs (Intel Xeon).", "r²SCAN single point (22 atoms, 128 k-points): 13 s on 16 vCPUs (AMD EPYC).", "Together these used 16 vCPU-minutes."]}}